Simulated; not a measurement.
{"formula": "Rb3La2ScTe6", "space_group": "C2/m", "property": "electric field gradients and quadrupole couplings", "method": {"name": "r²SCAN+rVV10", "program": "dft", "known_error": "In our tests on 74 crystals, 83 quadrupole couplings of various elements lay typically 10% from the measured ones, and within 25% four times in five, though small ones can be far off."}, "notes": ["The gradients are for atoms at rest. Vzz is the tensor's principal value of largest size. A coupling is the size of eQVzz/h, for the isotope's tabulated quadrupole moment Q (Stone, IAEA, INDC(NDS)-0833, 2021). A site's number counts its element's sites in the structure's order.", "Spin–orbit coupling is left out, which can move the gradients at and beside Te. In our tests it moved some heavy elements' by next to nothing, and Bi's in Bi₂Se₃ by over half.", "The remaining notes are on the crystal's structure and ground state.", "The gap in r²SCAN+rVV10 is typically 20 to 30% too narrow, by our tests.", "With spin–orbit coupling a gap in r²SCAN+rVV10 is usually too narrow, so it needn't be nearer the real one than the gap without."], "structure": {"cell": {"a": 7.935, "b": 13.746, "c": 8.82, "beta": 107.53}, "sites": [["Rb", "2a", 0, 0, 0], ["Rb", "4g", 0, 0.3268, 0], ["La", "4h", 0, 0.1658, 0.5], ["Sc", "2d", 0, 0.5, 0.5], ["Te", "4i", 0.2575, 0, 0.7051], ["Te", "8j", 0.2231, 0.3441, 0.7023]], "relaxed_in": "r²SCAN+rVV10", "starting_structure": "a calculated one from the Alexandria database"}, "values": {"sites": {"Rb1": {"Vzz_1e21_V_per_m2": -3.73, "asymmetry": 0.29, "isotope": "87Rb", "quadrupole_coupling_size_MHz": 12.0, "highest_NQR_line_MHz": 6.1}, "Rb2": {"Vzz_1e21_V_per_m2": -3.33, "asymmetry": 0.01, "isotope": "87Rb", "quadrupole_coupling_size_MHz": 10.8, "highest_NQR_line_MHz": 5.38}, "La": {"Vzz_1e21_V_per_m2": 2.64, "asymmetry": 0.05, "isotope": "139La", "quadrupole_coupling_size_MHz": 13.2, "highest_NQR_line_MHz": 2.82}, "Sc": {"Vzz_1e21_V_per_m2": -0.23, "asymmetry": 0.57, "Vzz_axis": "at 52° to its shortest bond (to Te)", "isotope": "45Sc", "quadrupole_coupling_size_MHz": 1.21, "highest_NQR_line_MHz": 0.25}, "Te1": {"Vzz_1e21_V_per_m2": 7.69, "asymmetry": 0.06}, "Te2": {"Vzz_1e21_V_per_m2": 7.42, "asymmetry": 0.04}}}, "ground_state": {"method": "r²SCAN+rVV10", "program": "dft", "energy_above_hull_meV_per_atom": 19, "magnetic_order": "none"}, "run_times": {"this_property": ["r²SCAN+rVV10 single point with electric field gradients (12 atoms, 100 k-points): 9 s on 16 vCPUs (AMD EPYC)."]}}